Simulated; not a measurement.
{"material": "amorphous Hf₀.₇Ga₀.₃O₁.₈₅ on 4H-SiC", "family": "amorphous insulators on GaN and silicon carbide", "design": {"channel": "4H-SiC", "host": "Hf", "guest": "Ga", "share": 0.3, "nitrogen": 0}, "what": "one cell of amorphous Hf₀.₇Ga₀.₃O₁.₈₅", "formula": "Ga12Hf28O74", "method": "Quenched from the melt with the learned potential PET-MAD, which also gave the vibrations, and relaxed with its cell in r²SCAN (our DFT code). The gap with vibrations is from one snapshot, so its difference from the gap at rest is noisy. A gap is at Γ. It passes over one filled level for every 20 anions, and up to as many empty ones that are spread over fewer than ten atoms. The optical permittivity is from r²SCAN in VASP.", "check_against_measurements": {"summary": "Barriers for holes were compared with 18 photoemission values from three groups, mostly of simple oxides on GaN. A change of insulator within one group's values was 0.63 eV off, against 1.03 eV for predicting no change, but among the metal oxides alone it was hardly better than predicting no change. Barriers for electrons failed the same check (1.6 eV off, no better than no change), and oxynitrides, the interface's own dipole and the other properties are unchecked.", "properties": {"barrier for holes": {"bar": "missed, with an error in a change of 0.63 eV, where 0.5 was allowed and predicting no change gives 1.03", "least_change_taken_as_resolved": "0.65 eV"}}, "failed": {"barrier for electrons": "an error in a change of 1.63 eV, against a bar of 0.50 and 1.60 for predicting no change"}}, "known_limit": "Against 12 measured cases on GaN and SiC, ten of this method's conduction edges were within about 0.8 eV, as often high as low. MgO's was about 3 eV too low, and that of an oxide of Al and Ti 1.5 eV too high. So a change in the barrier for electrons between insulators was no better than predicting none.", "caveats": ["By our own rule, a cell is partly crystallised if its cations' strongest Bragg peak is over half a perfect crystal's. Glassy ones have 0.15 to 0.4 of it, and some lie between.", "The hybrid's gaps of these glasses can miss those of real films by about 2 eV either way. Silica's is 9.9 eV against a measured 8.9 (Afanas'ev and Stesmans, 2000), and MgO's barriers on GaN are 2.3 eV for holes and 0.1 for electrons, against a measured 1.2 and 2.8 (Supardan and colleagues, 2019)."], "quench_ps": 14.1, "partly_crystallised": false, "density_g_cm3": 7.229, "optical_permittivity_zz": 3.692, "gap_ev": {"r2scan": 4.207, "hse06": 5.282, "dielectric_dependent_pbe0": 6.229, "dielectric_dependent_pbe0_with_vibrations": 5.775}, "cations": {"Ga": {"anions_around": 4.25, "median_bond_angstrom": 1.868}, "Hf": {"anions_around": 6.107, "median_bond_angstrom": 2.1}}, "largest_force_left_ev_angstrom": 0.018, "structure_from_learned_potential": {"lattice_angstrom": [[11.748, 0.0, 0.0], [0.0, 11.748, 0.0], [0.0, 0.0, 11.748]], "sites_fractional": [["O", 0.6699, 0.7688, 0.9722], ["O", 0.6395, 0.8374, 0.7324], ["O", 0.4685, 0.7932, 0.4346], ["Hf", 0.7466, 0.8695, 0.1118], ["Ga", 0.0865, 0.2488, 0.9476], ["O", 0.2162, 0.4173, 0.2037], ["O", 0.5686, 0.9592, 0.0433], ["Hf", 0.2205, 0.152, 0.423], ["Hf", 0.2123, 0.0591, 0.157], ["O", 0.7351, 0.2352, 0.6378], ["Ga", 0.3123, 0.5654, 0.601], ["O", 0.56, 0.0257, 0.5884], ["O", 0.3858, 0.7591, 0.8893], ["Ga", 0.2397, 0.725, 0.2081], ["Hf", 0.8276, 0.3794, 0.7329], ["Ga", 0.5683, 0.6944, 0.0587], ["Hf", 0.3048, 0.842, 0.4699], ["O", 0.548, 0.0509, 0.356], ["Hf", 0.0379, 0.7539, 0.0489], ["O", 0.436, 0.7693, 0.1083], ["O", 0.2439, 0.9833, 0.9829], ["O", 0.1613, 0.2533, 0.5571], ["Hf", 0.5917, 0.5391, 0.5394], ["Hf", 0.079, 0.3218, 0.1912], ["O", 0.1323, 0.3207, 0.8177], ["O", 0.4031, 0.8526, 0.6213], ["O", 0.9695, 0.0282, 0.7562], ["Ga", 0.6942, 0.0844, 0.6453], ["O", 0.5404, 0.5579, 0.1276], ["Hf", 0.4827, 0.7241, 0.2838], ["O", 0.0137, 0.0937, 0.5409], ["O", 0.7467, 0.4541, 0.5941], ["O", 0.9941, 0.3801, 0.6461], ["O", 0.32, 0.8258, 0.2939], ["O", 0.3831, 0.0171, 0.1448], ["Hf", 0.7702, 0.2637, 0.158], ["Hf", 0.0645, 0.3911, 0.4888], ["O", 0.7561, 0.432, 0.1116], ["O", 0.0171, 0.838, 0.9015], ["O", 0.9261, 0.7477, 0.3956], ["O", 0.9027, 0.818, 0.1592], ["O", 0.0229, 0.1024, 0.9515], ["O", 0.0273, 0.5548, 0.426], ["Hf", 0.9467, 0.1483, 0.3788], ["O", 0.7103, 0.9962, 0.2176], ["O", 0.182, 0.1032, 0.7578], ["O", 0.4786, 0.3954, 0.2735], ["O", 0.0433, 0.6327, 0.6714], ["O", 0.1032, 0.0502, 0.3144], ["O", 0.8947, 0.9806, 0.3542], ["Hf", 0.6505, 0.4914, 0.2481], ["Hf", 0.8564, 0.1025, 0.8904], ["O", 0.4106, 0.4871, 0.5107], ["O", 0.4593, 0.9553, 0.8519], ["Hf", 0.1209, 0.9875, 0.8588], ["O", 0.7678, 0.1497, 0.4046], ["O", 0.1655, 0.2069, 0.0809], ["O", 0.2831, 0.1658, 0.2704], ["O", 0.2387, 0.693, 0.5354], ["Ga", 0.463, 0.0819, 0.4822], ["Hf", 0.3671, 0.4716, 0.1665], ["O", 0.6791, 0.8523, 0.42], ["Ga", 0.3611, 0.8574, 0.7655], ["O", 0.5022, 0.6488, 0.6288], ["O", 0.6345, 0.761, 0.1989], ["O", 0.0019, 0.3564, 0.0285], ["O", 0.5817, 0.3662, 0.4889], ["O", 0.3845, 0.2209, 0.4687], ["O", 0.7528, 0.4207, 0.8744], ["O", 0.7066, 0.0633, 0.8003], ["O", 0.344, 0.6135, 0.2545], ["O", 0.3142, 0.0143, 0.4782], ["Hf", 0.7415, 0.3067, 0.4812], ["Hf", 0.8778, 0.4666, 0.9841], ["Hf", 0.0614, 0.1957, 0.688], ["Hf", 0.5494, 0.0647, 0.1882], ["O", 0.1102, 0.6327, 0.8822], ["O", 0.5689, 0.5917, 0.369], ["Ga", 0.9371, 0.9702, 0.6124], ["Hf", 0.5765, 0.8057, 0.5816], ["O", 0.1069, 0.9085, 0.1456], ["Ga", 0.7307, 0.996, 0.3889], ["O", 0.9706, 0.4402, 0.2395], ["Ga", 0.4413, 0.358, 0.4237], ["O", 0.9107, 0.2349, 0.7863], ["O", 0.7221, 0.3544, 0.3109], ["O", 0.1791, 0.4751, 0.5868], ["Ga", 0.0661, 0.7547, 0.77], ["Hf", 0.6361, 0.923, 0.872], ["O", 0.9394, 0.6102, 0.0722], ["Hf", 0.1045, 0.4851, 0.7495], ["O", 0.7898, 0.9554, 0.9688], ["O", 0.7894, 0.9858, 0.5689], ["O", 0.0, 0.829, 0.629], ["O", 0.946, 0.4839, 0.8268], ["O", 0.2788, 0.558, 0.7576], ["O", 0.7809, 0.6024, 0.3018], ["O", 0.1287, 0.8438, 0.4278], ["Hf", 0.0218, 0.8848, 0.2962], ["O", 0.3432, 0.5039, 0.0032], ["O", 0.6095, 0.211, 0.1524], ["O", 0.6993, 0.6769, 0.5404], ["Hf", 0.9504, 0.598, 0.2674], ["Hf", 0.3993, 0.9078, 0.0094], ["Ga", 0.7688, 0.7251, 0.4093], ["O", 0.2102, 0.7201, 0.0548], ["O", 0.0956, 0.2703, 0.3582], ["O", 0.9122, 0.3066, 0.4594], ["Hf", 0.2809, 0.628, 0.915], ["O", 0.2008, 0.8518, 0.7708], ["O", 0.8041, 0.2107, 0.0039], ["O", 0.0849, 0.7069, 0.2363], ["O", 0.926, 0.2089, 0.2183], ["Hf", 0.0605, 0.7045, 0.5152]]}, "structure_after_r2scan": {"lattice_angstrom": [[11.507, -0.09, -0.019], [-0.09, 11.781, -0.053], [-0.019, -0.053, 11.892]], "sites_fractional": [["O", 0.6719, 0.7702, 0.9737], ["O", 0.6221, 0.8307, 0.7371], ["O", 0.4805, 0.7897, 0.4453], ["Hf", 0.75, 0.8725, 0.1066], ["Ga", 0.0875, 0.2516, 0.9492], ["O", 0.2198, 0.4159, 0.2112], ["O", 0.5617, 0.9566, 0.04], ["Hf", 0.2266, 0.1527, 0.4166], ["Hf", 0.2095, 0.0609, 0.1516], ["O", 0.7292, 0.2384, 0.6348], ["Ga", 0.3238, 0.5632, 0.6065], ["O", 0.5625, 0.0304, 0.5762], ["O", 0.3983, 0.7514, 0.8889], ["Ga", 0.2509, 0.7311, 0.2043], ["Hf", 0.8238, 0.382, 0.7346], ["Ga", 0.5703, 0.6949, 0.0615], ["Hf", 0.3119, 0.8393, 0.4765], ["O", 0.5498, 0.046, 0.3449], ["Hf", 0.04, 0.755, 0.0481], ["O", 0.4388, 0.769, 0.1132], ["O", 0.2376, 0.991, 0.9825], ["O", 0.155, 0.2429, 0.5536], ["Hf", 0.5853, 0.5463, 0.5402], ["Hf", 0.0784, 0.3221, 0.1928], ["O", 0.1315, 0.3154, 0.8171], ["O", 0.4141, 0.8554, 0.6226], ["O", 0.9606, 0.0235, 0.7608], ["Ga", 0.6953, 0.0889, 0.6475], ["O", 0.5477, 0.5557, 0.123], ["Hf", 0.4912, 0.7273, 0.2901], ["O", 0.9864, 0.0892, 0.5496], ["O", 0.7476, 0.458, 0.5952], ["O", 0.9946, 0.3776, 0.6449], ["O", 0.3296, 0.8223, 0.3042], ["O", 0.3754, 0.0047, 0.1456], ["Hf", 0.7674, 0.2592, 0.1566], ["Hf", 0.0698, 0.3907, 0.4899], ["O", 0.7583, 0.4264, 0.1132], ["O", 0.0138, 0.84, 0.9033], ["O", 0.9292, 0.7472, 0.3961], ["O", 0.9054, 0.822, 0.1564], ["O", 0.0239, 0.1051, 0.9469], ["O", 0.0353, 0.5552, 0.428], ["Hf", 0.9467, 0.1484, 0.384], ["O", 0.7126, 0.0097, 0.2016], ["O", 0.1779, 0.0958, 0.7477], ["O", 0.4858, 0.3955, 0.2659], ["O", 0.0465, 0.6289, 0.6761], ["O", 0.103, 0.051, 0.3257], ["O", 0.8913, 0.9822, 0.3488], ["Hf", 0.6521, 0.4865, 0.2463], ["Hf", 0.8523, 0.104, 0.8892], ["O", 0.3985, 0.4954, 0.4827], ["O", 0.451, 0.9542, 0.856], ["Hf", 0.119, 0.9864, 0.8549], ["O", 0.7647, 0.1454, 0.4178], ["O", 0.1657, 0.2112, 0.0813], ["O", 0.2895, 0.1642, 0.2649], ["O", 0.2424, 0.6933, 0.5451], ["Ga", 0.4657, 0.0853, 0.4696], ["Hf", 0.3697, 0.4734, 0.165], ["O", 0.6873, 0.8588, 0.4067], ["Ga", 0.3705, 0.8471, 0.7646], ["O", 0.4785, 0.6077, 0.6474], ["O", 0.6417, 0.7649, 0.1986], ["O", 0.0034, 0.3592, 0.03], ["O", 0.5809, 0.3772, 0.4851], ["O", 0.3916, 0.2242, 0.4604], ["O", 0.7488, 0.4233, 0.8747], ["O", 0.696, 0.0649, 0.8012], ["O", 0.3497, 0.6155, 0.25], ["O", 0.3179, 0.0137, 0.473], ["Hf", 0.7406, 0.3118, 0.4807], ["Hf", 0.8771, 0.4671, 0.9853], ["Hf", 0.0555, 0.1916, 0.686], ["Hf", 0.5415, 0.0643, 0.1772], ["O", 0.1046, 0.6399, 0.8964], ["O", 0.5748, 0.5953, 0.3646], ["Ga", 0.9254, 0.9594, 0.6216], ["Hf", 0.5992, 0.8458, 0.5746], ["O", 0.1087, 0.9133, 0.1535], ["Ga", 0.7239, 0.0024, 0.3622], ["O", 0.9724, 0.4413, 0.2399], ["Ga", 0.4408, 0.365, 0.4136], ["O", 0.9024, 0.2337, 0.7825], ["O", 0.7218, 0.3477, 0.31], ["O", 0.1878, 0.4676, 0.5919], ["Ga", 0.0648, 0.75, 0.7763], ["Hf", 0.63, 0.921, 0.8727], ["O", 0.9396, 0.6107, 0.0748], ["Hf", 0.1066, 0.4786, 0.7494], ["O", 0.7883, 0.958, 0.9651], ["O", 0.7687, 0.9584, 0.5952], ["O", 0.0003, 0.825, 0.6356], ["O", 0.9484, 0.4795, 0.8294], ["O", 0.2721, 0.5563, 0.766], ["O", 0.7856, 0.5994, 0.3038], ["O", 0.1322, 0.8422, 0.433], ["Hf", 0.0241, 0.8855, 0.3016], ["O", 0.3318, 0.5071, 0.0076], ["O", 0.6, 0.2116, 0.1442], ["O", 0.6906, 0.6922, 0.5403], ["Hf", 0.9579, 0.598, 0.2703], ["Hf", 0.3868, 0.8979, 0.008], ["Ga", 0.7668, 0.724, 0.4059], ["O", 0.2227, 0.7461, 0.0513], ["O", 0.1011, 0.2723, 0.3578], ["O", 0.9132, 0.3091, 0.4573], ["Hf", 0.2795, 0.63, 0.9168], ["O", 0.2063, 0.8447, 0.78], ["O", 0.8058, 0.213, 0.0036], ["O", 0.0919, 0.709, 0.2307], ["O", 0.9239, 0.2071, 0.2235], ["Hf", 0.0645, 0.7035, 0.5213]]}, "run_times": ["r²SCAN and HSE06 on the channel's crystal in our DFT code (8 atoms): 8 s on 16 vCPUs (Intel Xeon).", "melt, quench and vibrations of the glass with PET-MAD, 6 runs (114 atoms): 1,248 to 3,515 s each on 4 vCPUs (AMD EPYC, Intel Xeon).", "r²SCAN relaxation of the glass in our DFT code, 6 runs (114 atoms): 141 to 385 s each on 16 vCPUs (AMD EPYC).", "levels of the glass in our DFT code, once with HSE06 and twice with dielectric-dependent PBE0, 6 runs (114 atoms): 635 to 1,113 s each on 16 vCPUs (AMD EPYC, Intel Xeon).", "melt and quench of the insulator on the channel with PET-MAD, 10 runs (277 atoms): 1,128 to 1,745 s each on 16 vCPUs (AMD EPYC).", "r²SCAN relaxation of the stack in our DFT code, 10 runs (373 atoms): 254 to 435 s each on 16 vCPUs (Intel Xeon)."]}